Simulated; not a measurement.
{"formula": "FeTi2O5", "space_group": "C2/c", "property": "magnetic ground state among collinear orders", "method": {"name": "r²SCAN+U (U = 2.5 eV on Fe and 1.4 eV on Ti)", "program": "dft", "known_error": "On oxides and halides with a U in our tests, it told rightly whether a magnet has a net moment or is an antiferromagnet in 158 of 184, missed measured ordered moments by 0.3 μB on average, and gave an order to 10 of 11 that really have none. Its competing phases and elements may have used any of our builds. Put on one zero, their energies agreed within 0.13 meV per atom in nine of ten, but about one magnetic run in fifty ended in another state."}, "notes": ["The moments are spins alone, and a site's is that within a sphere whose radius is about 0.4 of its atom's shortest bond.", "In our tests on oxides, the gap in r²SCAN with a U missed measured ones by 0.5 eV on average, and was about as often too wide as too narrow."], "caution": "Some of these results are doubtful; see the notes after them.", "values": {"magnetic_order": "antiferromagnetic", "kind_of_order_is_decided_in_this_method": true, "net_moment_μB_per_formula_unit": 0.0, "site_moments_μB": {"Fe": [3.46, -3.46]}, "list_of_orders": [{"order": "the ground state's order (spins opposed in all of the Fe–Fe pairs at 3.53 Å, none at 5.21 Å and half at 5.66 Å)", "energy_meV_per_magnetic_atom": -9.7}, {"order": "spins opposed in all of the Fe–Fe pairs at 3.53 Å, all at 5.21 Å and half at 5.66 Å", "energy_meV_per_magnetic_atom": -9.1}, {"order": "spins opposed in half of the Fe–Fe pairs at 3.53 Å, all at 5.21 Å and half at 5.66 Å", "energy_meV_per_magnetic_atom": -4.8}, {"order": "spins opposed in half of the Fe–Fe pairs at 3.53 Å, none at 5.21 Å and 3/4 at 5.66 Å", "energy_meV_per_magnetic_atom": -4.5}, {"order": "parallel spins", "energy_meV_per_magnetic_atom": 0}]}, "structure": {"cell": {"a": 10.064, "b": 5.201, "c": 7.047, "beta": 110.59}, "sites": [["Fe", "4a", 0, 0, 0], ["Ti", "8f", 0.1336, 0.4832, 0.2186], ["O", "4e", 0, 0.2128, 0.25], ["O", "8f", 0.0858, 0.362, 0.9426], ["O", "8f", 0.1972, 0.1808, 0.6664]], "relaxed_in": "r²SCAN+U (U = 2.5 eV on Fe and 1.4 eV on Ti)", "starting_structure": "a calculated one from the Open Quantum Materials Database"}, "ground_state": {"method": "r²SCAN+U", "program": "dft", "energy_above_hull_meV_per_atom": 18}, "notes_on_the_results": {"notes": ["By their coarse meshes of k-points, the list's energies can be several meV off.", "Another structure of this formula, one from the Materials Project in space group Cmcm, lies 16 meV per atom below the crystal.", "Spins are opposed in all of the Fe–Fe pairs at 3.52 Å. The spins form alternating (1 0 −1) layers, 3.3 Å apart.", "This is the lowest state found from 11 collinear starts. The list's distances and energies, per Fe, are from rougher runs with fewer k-points, on the structure relaxed from parallel spins. With the two compared states relaxed and with the full k-points, this state lies 10.3 meV per Fe below parallel spins. The list leaves out further states, from −4.3 up.", "The electrons with a U may settle in several states, and this is the lowest that a search found in this cell."]}}